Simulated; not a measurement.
{"step": "H2O* → OH* + H*", "face": "Mo₅Si₃(110)", "about": "Part of a network of reactions for the thermal atomic layer deposition of Mo5Si3 on itself. The slab was cut from the crystal at rev-vdW-DF2's lattice (a = 9.661, c = 4.905 Å), and is 6.8 Å thick, with its lowest 39% of atoms held and Si outermost. In rev-vdW-DF2 it had the lowest surface energy of 18 endings of 3 low-index faces that aren't polar, each in its smallest cell, at chemical potentials midway between those of the film's equilibria with its two neighbouring solids. In rev-vdW-DF2's tests of this slab with Cl, CO and an adatom, a finer k-mesh than the energies' moved an energy of adsorption by up to 0.01 eV (0.7%), a wider cell (where the site was the same) by 0.010 eV (0.5%), and more held layers by 0.11 eV (5.8%), where the percentages are of those energies' mean size.", "method": "Plane-wave PAW DFT in our DFT code. rev-vdW-DF2 made the structures and vibrations, from starts that learned potentials proposed, and r²SCAN+rVV10, optB88-vdW and RPBE are single points on those structures. optB88-vdW is close kin to rev-vdW-DF2, so their agreement shows little, and RPBE has no dispersion, so it binds large fragments too weakly. A star marks what is adsorbed. Each fragment is alone in its cell on a clean face, where a film that grows is crowded and rough. Energies are electronic, with no zero-point energy unless they say so. The slab is Mo30Si24, with its lowest 21 atoms held, in a cell of 1.01 nm² by 22.5 Å, with a dipole correction. Its k-mesh is 2×2 shifted for structures and 3×3 for energies, which are extrapolated from a Gaussian smearing of 0.2 eV. Each energy had a search for lower electronic states. rev-vdW-DF2's also tested for a magnet, and the other methods have spin only where it found one. Wavenumbers are with the slab held still, so by the reduced mass the stretch of a bond to one of its atoms is too low, by up to about half where that atom is much the lighter. Reactants and products are each at their lowest found, and apart, from runs that aren't among those timed here. Free molecules and solids were relaxed in rev-vdW-DF2 too, in cells and meshes of their own, and each method has one cutoff for them and the slab. Atoms count as bonded within 1.22 times the sum of their covalent radii plus 0.1 Å, and hollows of different stacking aren't told apart.", "search": "The learned potential PET-MAD began 18 scans and 40 guesses with the bonds half made, and refined the lowest, which it also tried at 24 other places. Another learned potential climbed from 32 copies of the lowest tops. DFT tried 4 of the lowest paths, and a lower one may exist. Moves between sites and conformers are taken to be faster than the step. One calculator jumped between all these structures, which is the likely cause of any warning on its trajectory's energy.", "known_errors": ["Against 15 barriers of small molecules on Ru, Rh, Ir and NiAl, derived from measurements (three are those of functionals that match molecular beams, one of them RPBE), the mean absolute error was 0.41 eV (46% of the mean size) in rev-vdW-DF2, 0.50 (55%) in r²SCAN+rVV10, 0.35 (39%) in optB88-vdW and 0.16 (18%) in RPBE. On average rev-vdW-DF2 put the 7 from the gas 0.56 eV (77%) too low, the 5 splittings on the surface 0.29 eV (31%) too low and the 3 recombinations 0.28 eV (22%) too high. In rev-vdW-DF2, 29 differences between them of over 0.2 eV (0.87 on average) were 58% off, and 86% had the right sign. So rev-vdW-DF2 missed our pass mark (0.2 eV and 25%, with differences under 50% off and 85% right in sign). RPBE met it. Trends between faces are barely tested. No measured case had a halogen, a precursor or a large ligand, or was on Mo or a silicide.", "A random 162 steps were searched again on PET-MAD alone, about three times as hard and from another seed. In rev-vdW-DF2 its top was over 0.1 eV lower (about 14% of a typical barrier) in 24, and that much higher in 11. Only 10 of the lower ones were converged saddles that lead to the products, and those were at most 0.5 eV lower.", "As a test of the program alone, VASP made r²SCAN+rVV10 single points on the same structures for 1099 steps of smaller fragments without spin. Its barriers differed from our DFT code's by a mean 0.004 eV (0.6% of their mean size), and by at most 0.03."], "outcome": "The top is a saddle that was converged on DFT's forces, with a negative curvature along its mode. DFT relaxations from its two sides gave the structures before and after it. Those could stop at 0.05 eV/Å, so either may be a shelf and no true minimum.", "top_above_the_reactants_eV": {"rev-vdW-DF2": 0.57, "r²SCAN+rVV10": 0.6, "optB88-vdW": 0.59, "RPBE": 0.76, "range": "0.19 eV, 30% of their mean size (0.03 eV without RPBE)"}, "top_above_the_free_molecule_eV": {"rev-vdW-DF2": 0.11, "r²SCAN+rVV10": 0.05, "optB88-vdW": 0.12, "RPBE": 0.71, "range": "0.66 eV, 267% of their mean size (0.07 eV without RPBE)", "signs": "agree"}, "reaction_energy_eV": {"rev-vdW-DF2": -1.08, "r²SCAN+rVV10": -1.14, "optB88-vdW": -1.12, "RPBE": -0.96, "range": "0.18 eV, 17% of their mean size (0.06 eV without RPBE)", "signs": "agree"}, "rates": {"about": "By transition-state theory, at kT/h over the highest in free energy of the top and the two sides, with no tunnelling, diffusion or count of equivalent paths. Where two fragments meet, a constant is per site, and is to be multiplied by both coverages. The adsorbate's atoms vibrate harmonically on a rigid slab, with imaginary modes and those under 50 cm⁻¹ raised to that, which understates the entropy of what is loosely bound.", "°C": [200, 300, 400], "forward": {"rev-vdW-DF2_zero_point_change_to_the_top_eV": -0.16, "rev-vdW-DF2_prefactor_over_the_top_at_300_°C_per_s": "7.0e+11", "log10_rate_constant_per_s": {"rev-vdW-DF2": [7.5, 8.2, 8.7], "r²SCAN+rVV10": [7.1, 7.9, 8.5], "optB88-vdW": [7.3, 8.1, 8.6], "RPBE": [5.5, 6.6, 7.4], "range": [2.0, 1.6, 1.3], "range_without_RPBE": [0.4, 0.3, 0.2]}}, "backward": {"rev-vdW-DF2_zero_point_change_to_the_top_eV": -0.08, "rev-vdW-DF2_prefactor_over_the_top_at_300_°C_per_s": "9.0e+12", "log10_rate_constant_per_s": {"rev-vdW-DF2": [-3.9, -0.9, 1.2], "r²SCAN+rVV10": [-4.9, -1.7, 0.5], "optB88-vdW": [-4.5, -1.4, 0.8], "RPBE": [-4.7, -1.5, 0.7], "range": [1.0, 0.8, 0.7], "range_without_RPBE": [1.0, 0.8, 0.7]}}, "from_the_gas": {"about": "Of an ideal gas that is trapped at every collision, and then either leaves or takes this step, on 15 sites a nm².", "collisions_per_site_and_s_at_10_Pa": [19000.0, 17000.0, 16000.0], "log10_chance_per_collision": {"rev-vdW-DF2": [-3.6, -3.5, -3.4], "r²SCAN+rVV10": [-3.0, -3.0, -3.0], "optB88-vdW": [-3.7, -3.6, -3.5], "RPBE": [-10.0, -8.8, -7.9], "range": [7.0, 5.8, 4.9], "range_without_RPBE": [0.7, 0.6, 0.5]}}}, "in_rev-vdW-DF2": {"apart": {"H2O*": "O to 1 Mo", "H*": "H to 2 Mo", "OH*": "O to 2 Mo"}, "along_the_path": {"before": {"eV_against_the_top_on_the_structures_mesh": -0.45, "parting_O1–H2_Å": 0.98, "bonded": "O to 2 Mo"}, "top": {"eV_against_the_top_on_the_structures_mesh": 0.0, "parting_O1–H2_Å": 1.23, "bonded": "O to 2 Mo; H to 1 Si"}, "after": {"eV_against_the_top_on_the_structures_mesh": -0.84, "parting_O1–H2_Å": 2.27, "bonded": "O to 2 Mo; H to 1 Si"}}, "at_the_top": {"bonds_to_the_slab_Å": {"O1–Mo(s)": [2.24, 2.24], "H2–Si(s)": [1.82]}, "own_bonds_Å": {"O1–H2": 1.23, "O1–H3": 0.98}, "bader_charge_e": -0.32, "bader_charges_e": {"O1": -1.13, "H2": 0.24, "H3": 0.56}, "work_function_eV": {"clean": 4.92, "with_it": 4.47}, "d_band_centre_of_the_bonded_atoms_when_clean_eV": -0.32, "largest_move_of_a_slab_atom_Å": 0.27, "wavenumbers_cm-1": "1380i 252 274 398 566 683 776 1237 3472", "structure_Å": "O1 0.00 0.00 0.74; H2 -0.90 0.83 0.60; H3 0.32 -0.30 1.62; Mo(s) 1.27 0.68 -0.97; Mo(s) -0.59 -1.32 -0.97; Si(s) -1.71 1.59 -0.85"}}, "notes": ["No barrier was sought between the gas and its adsorbed state."], "run_times": ["a search for a fragment's poses with the learned potential PET-MAD (57 atoms): 101 s on 16 vCPUs (Intel Xeon).", "a search for a step's saddles with the learned potential PET-MAD (57 atoms): 1,283 s on 16 vCPUs (AMD EPYC).", "rev-vdW-DF2 search for a saddle and its ends in our DFT code, with the learned potential PET-MAD choosing the steps, 2 runs (57 atoms): 343 to 564 s each on 16 vCPUs (AMD EPYC, Intel Xeon).", "rev-vdW-DF2 relaxation of a slab in our DFT code (54 atoms): 20 s on 16 vCPUs (AMD EPYC).", "rev-vdW-DF2 single point on a slab in our DFT code, with a search for lower electronic states, 3 runs (54 to 57 atoms): 14 to 155 s each on 16 vCPUs (AMD EPYC, Intel Xeon).", "r²SCAN+rVV10 single point on a slab in our DFT code, with a search for lower electronic states, 2 runs (54 to 57 atoms): 79 to 105 s each on 16 vCPUs (AMD EPYC, Intel Xeon).", "optB88-vdW single point on a slab in our DFT code, with a search for lower electronic states, 2 runs (54 to 57 atoms): 19 to 51 s each on 16 vCPUs (AMD EPYC, Intel Xeon).", "RPBE single point on a slab in our DFT code, with a search for lower electronic states, 2 runs (54 to 57 atoms): 16 to 18 s each on 16 vCPUs (AMD EPYC).", "searches for saddles and their ends with a learned potential, and not DFT (57 atoms): 18 s on one shared H100.", "rev-vdW-DF2 force constants of an adsorbate by finite differences in our DFT code (57 atoms): 169 s on 16 vCPUs (AMD EPYC)."]}